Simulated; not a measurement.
{"formula": "Li6Sn4O11", "space_group": "P-1", "property": "Mössbauer parameters", "of": {"nucleus": "119Sn"}, "method": {"name": "r²SCAN", "program": "dft", "known_error": "In our tests its isomer shifts missed 27 measured ones by 0.12 mm/s on average, and its splittings were typically a quarter off, and too large for tin(II)."}, "notes": ["The parameters are for atoms at rest. Velocities are for the γ ray of 23.87 keV. The splitting has the sign of eQVzz, for the excited level's tabulated quadrupole moment Q of −132 mb (Stone, IAEA, INDC(NDS)-0833, 2021). A site's number counts its element's sites in the structure's order.", "The isomer shift is against CaSnO₃ or SnO₂, from the density at the nucleus by a straight line that is fitted to the measured shifts of 27 sites. How well it ranks similar crystals hasn't been tested.", "Spin–orbit coupling is left out, which can move the gradients at and beside Sn. In our tests it moved some heavy elements' by next to nothing, and Bi's in Bi₂Se₃ by over half.", "The remaining notes are on the crystal's structure and ground state.", "The gap in r²SCAN is typically 20 to 30% too narrow, by our tests."], "structure": {"cell": {"a": 5.261, "b": 5.491, "c": 7.917, "alpha": 98.79, "beta": 90.28, "gamma": 94.73}, "sites": [["Li", "2i", 0.0867, 0.2797, 0.5819], ["Li", "2i", 0.1654, 0.8528, 0.7371], ["Li", "2i", 0.187, 0.346, 0.9491], ["Sn", "2i", 0.3048, 0.9097, 0.1377], ["Sn", "2i", 0.4037, 0.4633, 0.3164], ["O", "1a", 0, 0, 0], ["O", "2i", 0.1189, 0.5831, 0.176], ["O", "2i", 0.1838, 0.1376, 0.3421], ["O", "2i", 0.277, 0.6045, 0.5521], ["O", "2i", 0.3916, 0.226, 0.7507], ["O", "2i", 0.4654, 0.7722, 0.8993]], "relaxed_in": "r²SCAN", "starting_structure": "a calculated one from the Open Quantum Materials Database"}, "values": {"sites": {"Sn1": {"isomer_shift_mm_per_s": 0.18, "quadrupole_splitting_mm_per_s": 0.43, "Vzz_1e21_V_per_m2": -4.78, "asymmetry": 0.78, "Vzz_axis": "at 50° to its shortest bond (to O)"}, "Sn2": {"isomer_shift_mm_per_s": 0.2, "quadrupole_splitting_mm_per_s": -0.44, "Vzz_1e21_V_per_m2": 5.18, "asymmetry": 0.35, "Vzz_axis": "towards a neighbouring O"}}, "mean_isomer_shift_mm_per_s": 0.19}, "ground_state": {"method": "r²SCAN", "program": "dft", "energy_above_hull_meV_per_atom": 41, "magnetic_order": "none"}, "notes_on_the_results": {"notes": ["By Löwdin's projections, Sn1's valence shell holds 0.81 s and 1.53 p electrons, of which the p orbital along the axis of Vzz holds 0.51 electrons, and the two across it 0.51 each on average; Sn2's valence shell holds 0.82 s and 1.52 p electrons, of which the p orbital along the axis of Vzz holds 0.50 electrons, and the two across it 0.51 each on average. These counts move charge from anions to cations, so they compare only between sites with like neighbours, and to about 0.03 electron. In our tests an imbalance of under 0.2 electron followed the gradient poorly. In a few test crystals an s electron was worth about +3.6 mm/s of shift, and a p electron −0.4.", "The remaining notes are on the crystal's structure and ground state.", "The crystal's relaxation began in space group P1 with 21 atoms in the primitive cell, and ended within 0.03 Å of the higher symmetry of space group P-1."]}, "run_times": {"this_property": ["r²SCAN single point with electric field gradients (21 atoms, 192 k-points): 28 s on 16 vCPUs (Intel Xeon).", "r²SCAN single point (21 atoms, 192 k-points): 26 s on 16 vCPUs (Intel Xeon).", "Together these used 14 vCPU-minutes."]}}